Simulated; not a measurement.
{"formula": "NH4Co(HCO2)Cl2", "space_group": "C2/c", "property": "magnetic ordering temperature, exchange couplings and magnons", "method": {"name": "r²SCAN+U+rVV10 (U = 2.3 eV on Co) fit to collinear orders' energies, with a classical Monte Carlo", "program": "The DFT code and UppASD 6.0.2", "known_error": "On oxides and fluorides with a U it was mostly too low, and came within a quarter of the measured ordering temperature for 7 of 9 in our first test but only 1 of 11 in a second, where it gave 0.1 to 2 times the measured one, and it was far too high for a ferromagnetic iodide."}, "notes": ["These values belong to the calculated collinear order, which may well not be the real one, and another order would have others.", "The couplings are from the energies of collinear orders, with the relaxed crystal held. 14 runs were made, in cells of up to 48 atoms. The k-meshes have 18 to 36 points.", "The magnons are from linear spin-wave theory without anisotropy.", "The Curie–Weiss temperature is much rougher than an ordering temperature, and can have the wrong sign where couplings compete.", "A coupling's neighbours are the number of such pairs that an atom of its first site has, on average.", "With the same couplings, quantum spins S would have mean-field and Curie–Weiss temperatures (S + 1)/S times as large as these classical ones.", "With a U the couplings and magnons may still be too strong. Classical spins order too low, which can hide that in the temperature.", "The remaining notes are on the crystal's structure and ground state.", "In our tests on oxides, the gap in r²SCAN with a U missed measured ones by 0.5 eV on average, and was about as often too wide as too narrow.", "r²SCAN+U+rVV10 can choose the wrong magnetic order, or give one to a crystal that really has none."], "structure": {"cell": {"a": 7.564, "b": 11.293, "c": 6.82, "beta": 108.15}, "sites": [["N", "4e", 0, 0.3223, 0.25], ["H", "4e", 0, 0.6767, 0.25], ["H", "8f", 0.0191, 0.2698, 0.3797], ["H", "8f", 0.1127, 0.3763, 0.2677], ["Co", "4a", 0, 0, 0], ["C", "4e", 0, 0.7739, 0.25], ["O", "8f", 0.0137, 0.1762, 0.5901], ["Cl", "8f", 0.2347, 0.0443, 0.3315]], "relaxed_in": "r²SCAN+U+rVV10 (U = 2.3 eV on Co)", "starting_structure": "a calculated one from the Materials Project"}, "values": {"neel_temperature_K": 2.5, "mean_field_temperature_K": 12, "curie_weiss_temperature_K": -17, "model_keeps_the_order": true, "magnon_bandwidth_meV": 2.0, "fastest_magnon_speed_km_per_s": 0.94, "slowest_magnon_speed_km_per_s": 0.2, "mean_spins_with_what_they_induce_μB": {"Co": 3.0}, "chief_couplings": [{"pair": "Co–Co", "distance_Å": 3.41, "neighbours": 2, "spins": "opposed", "J_meV": -1.66}, {"pair": "Co–Co", "distance_Å": 6.8, "neighbours": 2, "spins": "parallel", "J_meV": -0.1}, {"pair": "Co–Co", "distance_Å": 6.8, "neighbours": 2, "spins": "parallel", "J_meV": -0.02}, {"pair": "Co–Co", "distance_Å": 6.82, "neighbours": 2, "spins": "parallel", "J_meV": -0.18}, {"pair": "Co–Co", "distance_Å": 7.06, "neighbours": 4, "spins": "opposed", "J_meV": -0.07}, {"pair": "Co–Co", "distance_Å": 7.26, "neighbours": 2, "spins": "opposed", "J_meV": -0.04}]}, "ground_state": {"method": "r²SCAN+U+rVV10", "program": "dft", "energy_above_hull_meV_per_atom": 51, "magnetic_order": "antiferromagnetic"}, "notes_on_the_results": {"notes": ["They are fitted to E = −Σ J e·e over pairs of unit vectors, so a positive J favours parallel spins. There are 6 couplings, out to 7.3 Å, which take in those of longer bonds. The fit misses the energies by 0.01 meV per spin, where those energies span 3.7 meV per spin.", "All of one atom's couplings add up to: Co +3.06 meV. In such a sum each counts as positive where it favours this order. In the model, parallel spins lie 3.7 meV per spin above this order, with the structure held.", "In the model this order is stable against every small turn, so no spiral, canting or other order lies lower."]}, "run_times": {"this_property": ["r²SCAN+U+rVV10 single point, 14 runs (spin-polarised): from 12 s (24 atoms, 36 k-points) to 36 s (48 atoms, 24 k-points) on 16 vCPUs (AMD EPYC), summing to 4.4 min.", "UppASD, classical Heisenberg Monte Carlo temperature scan with the model's ground state and spin waves (2 spins and 14 couplings per cell, supercells of some thousands of spins): 23 s on 16 vCPUs (AMD EPYC).", "Together these used 77 vCPU-minutes."]}}